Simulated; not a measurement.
{"film": "phosphosilicate glass with one P to eight Si", "gas": "Kr", "method": "Plane-wave PAW DFT in VASP 6.6.1, at Γ, in fixed periodic cells with one neutral molecule or atom of the gas. The learned potential PET-MAD-S 1.6, with D3, proposed the sites and paths, and chose the optimiser's steps. Any structure here was then relaxed on r²SCAN+rVV10's own forces, with a cutoff of 400 eV and VASP's standard PAW datasets for most non-metals. Those settings also gave the vibrations, and leave multiple bonds such as N₂'s about 1% too long. Energies are single points at those structures, with more accurate datasets and a cutoff of 600 eV, in r²SCAN+rVV10, rev-vdW-DF2, PBE0-D3(BJ) and r²SCAN. The last lacks long-range dispersion, and any of them may prefer another site or path than the first's. Spin is assumed to be absent. Energies have no zero-point or thermal term, unless they say so.", "cells": "The film is modelled by 5 periodic cells, with no surface, which were chosen from 12 for a low energy and a wide gap. Each was built from chosen groups, with no dangling bond, by Wooten, Winer and Weaire's bond switching on our own rough springs, at a chosen 2.2 g/cm³, so its chemistry is assumed, and a deposited film has more defects. The learned potential PET-MAD-S 1.6 then relaxed each, with or without a brief anneal, and kept whichever of 50 or more local disturbances lowered it, and r²SCAN+rVV10 relaxed it to zero stress. This case tried 5 of them, with their atoms relaxed again in VASP.", "check_against_measurements": "This case has no verdict of its own. r²SCAN+rVV10's medians, with zero-point energy, were compared with measurements by marks that were set beforehand. For He, Ne, H₂, O₂, Ar and N₂ in plain, melt-quenched amorphous SiO₂ they're 0.07 eV from silica glass's heats of solution on average, and five bind too strongly. That passes the mark of 0.1 eV, but is 64% of their mean size, so it shows little more than that they're small. SiO₂ of ordinary density that was built by bond switching does the same.", "known_errors": "These are in r²SCAN+rVV10, with percentages of the values' mean size. A case's cells scatter by 0.12 eV (33%) on average, as a standard deviation, so a median of five is itself rough. In cells of 22 films, nearly all of light elements, eight k-points, relaxing at the final settings, or single points in a second code (our DFT code) each moved the value by at most 0.006 eV (under 2%) on average, as did eight copies of the cell with one molecule, in the learned potential. A harder search from another seed found a site more than 0.05 eV lower in 1 of 30 cells, by 0.38 eV (57% of that one).", "film_alone": {"atoms_in_a_cell": {"Si": 32, "P": 4, "O": 74}, "density_g_per_cm3": 2.31, "median_gap_at_Γ_eV": {"r²SCAN+rVV10": 5.77, "rev-vdW-DF2": 5.05, "PBE0-D3(BJ)": 7.79, "r²SCAN": 5.9}}, "definitions": "A cell's energy of solution is that of moving one molecule or atom from the vacuum to the lowest site found in that cell, and is negative where it binds. The gas has to stay whole, with no new covalent bond, though it may bind to a metal's ion, and H₂O, NH₃, HF and H₂ to any cation. The potential relaxed it from dozens of starts in each cell, and r²SCAN+rVV10 from the lowest few of those. A real film also has rare sites that cells so small lack, which could hold the first of a gas more tightly. The gas's vibrations are harmonic, with the film held. One whose force constant is negative or under 0.05 eV/Å² is listed as soft, and is raised to that wherever it's used. The film's strain energy is that of its atoms as they stand, with the gas taken away, minus the relaxed film's. Two of the film's atoms count as bonded up to 0.33 Å beyond their covalent radii's sum, but not a metal to a metal, Si or Ge, nor two cations that only share an edge. A bond is listed as broken or made only if their distance also changes by more than 0.5 Å.", "cells_with_a_value": 5, "median_energy_of_solution_eV": {"r²SCAN+rVV10": -0.26, "rev-vdW-DF2": -0.21, "PBE0-D3(BJ)": -0.22, "r²SCAN": 0.01}, "methods_with_dispersion_agree": {"on_the_sign": true, "spread_eV": 0.05, "as_a_percent_of_r²SCAN+rVV10's": 19}, "r²SCAN+rVV10's_median_with_the_gas's_zero-point_energy_eV": -0.25, "by_cell": {"cell 1": {"energy_above_the_free_gas_eV": {"r²SCAN+rVV10": -0.26, "rev-vdW-DF2": -0.21, "PBE0-D3(BJ)": -0.22, "r²SCAN": 0.01}, "r²SCAN+rVV10": {"zero-point_energy_above_the_free_gas's_eV": 0.01, "gas's_wavenumbers_per_cm": [30, 60, 80], "nearest_contacts_Å": "Kr···O 3.18, Kr···O 3.19, Kr···O 3.29, Kr···O 3.39, Kr···O 3.44, Kr···O 3.48", "gas's_Bader_charge": 0.02, "from_its_centre_to_the_untouched_film's_nearest_atom_Å": 3.08, "film's_largest_move_Å": "O 0.12", "film's_strain_energy_eV": 0.01, "film's_bonds_changed": "none", "film's_atoms_within_4_Å_of_that_centre": "O 0.56 3.03 0.81; O -1.65 -2.06 1.80; O 2.27 -1.03 -2.14; O 0.11 -0.37 -3.37; O -1.60 2.97 -0.70; O -0.02 -3.47 0.27; Si -0.37 -3.06 1.80; O 0.92 -2.38 2.55; O -3.43 1.25 0.08; Si -0.16 3.64 -0.51; O 0.70 3.21 -1.78; Si 1.71 -0.11 -3.35; O -2.30 0.61 -3.17; O 3.96 -0.36 -0.26; Si -1.44 -0.71 -3.65; O 2.06 1.44 -3.11"}}, "cell 2": {"energy_above_the_free_gas_eV": {"r²SCAN+rVV10": -0.32, "rev-vdW-DF2": -0.3, "PBE0-D3(BJ)": -0.32, "r²SCAN": -0.08}, "r²SCAN+rVV10": {"zero-point_energy_above_the_free_gas's_eV": 0.01, "gas's_wavenumbers_per_cm": [30, 40, 60], "nearest_contacts_Å": "Kr···O 3.32, Kr···O 3.39, Kr···O 3.44, Kr···O 3.56, Kr···O 3.56, Kr···O 3.60", "gas's_Bader_charge": 0.01, "from_its_centre_to_the_untouched_film's_nearest_atom_Å": 3.29, "film's_largest_move_Å": "O 0.03", "film's_strain_energy_eV": 0.0, "film's_bonds_changed": "none", "film's_atoms_within_4_Å_of_that_centre": "O -3.00 1.41 0.09; O 3.08 0.16 -1.41; O 2.32 1.46 2.08; O 2.90 -2.05 0.16; O -1.65 -2.95 -1.13; O -1.96 -2.62 1.51; O 0.20 -2.19 -2.87; O 0.36 -2.42 2.72; O -1.86 2.61 -2.00; Si 3.43 -1.41 -1.23; Si -3.15 1.81 -1.48; O 0.99 -0.15 3.82"}}, "cell 3": {"energy_above_the_free_gas_eV": {"r²SCAN+rVV10": -0.33, "rev-vdW-DF2": -0.3, "PBE0-D3(BJ)": -0.3, "r²SCAN": -0.05}, "r²SCAN+rVV10": {"zero-point_energy_above_the_free_gas's_eV": 0.01, "gas's_wavenumbers_per_cm": [20, 50, 70], "nearest_contacts_Å": "Kr···O 3.29, Kr···O 3.35, Kr···O 3.41, Kr···O 3.44, Kr···O 3.46, Kr···O 3.47", "gas's_Bader_charge": 0.01, "from_its_centre_to_the_untouched_film's_nearest_atom_Å": 3.26, "film's_largest_move_Å": "O 0.05", "film's_strain_energy_eV": 0.01, "film's_bonds_changed": "none", "film's_atoms_within_4_Å_of_that_centre": "O -1.02 3.11 -0.36; O -1.31 -2.93 -0.94; O 0.04 -3.23 1.09; O 0.73 2.18 2.56; O 1.09 -3.10 -1.09; O 1.19 -0.25 3.25; O -1.45 1.90 -2.58; O 2.75 -1.30 -1.85; O -0.50 -0.44 -3.52; Si 1.91 1.18 3.01; P -0.10 -3.76 -0.38; O 3.10 1.21 1.89; O 3.71 0.84 -0.65; Si -0.96 3.33 -1.96"}}, "cell 4": {"energy_above_the_free_gas_eV": {"r²SCAN+rVV10": 0.0, "rev-vdW-DF2": 0.12, "PBE0-D3(BJ)": 0.04, "r²SCAN": 0.29}, "r²SCAN+rVV10": {"zero-point_energy_above_the_free_gas's_eV": 0.01, "gas's_wavenumbers_per_cm": [40, 80, 110], "nearest_contacts_Å": "Kr···O 2.93, Kr···O 3.03, Kr···O 3.16, Kr···O 3.27, Kr···O 3.29, Kr···O 3.30", "gas's_Bader_charge": 0.02, "from_its_centre_to_the_untouched_film's_nearest_atom_Å": 2.78, "film's_largest_move_Å": "O 0.24", "film's_strain_energy_eV": 0.1, "film's_bonds_changed": "none", "film's_atoms_within_4_Å_of_that_centre": "O -2.25 1.88 0.05; O 0.74 -2.37 -1.74; O 3.12 0.29 0.36; O -3.22 -0.50 0.28; O 1.84 1.04 2.53; O 2.48 -0.44 -2.14; O -0.07 2.67 2.01; O 0.93 -3.18 0.81; O -1.35 -3.19 -0.46; O -0.43 0.59 3.42; Si 0.25 -3.43 -0.65; P 0.50 1.75 2.98; Si 3.09 1.38 1.52; O 0.44 -1.89 3.23; Si -3.62 1.05 0.04; Si 1.84 -1.81 -2.74; Si 3.65 -0.19 -1.07; Si -1.99 3.10 -1.00; O -0.76 0.35 -3.86; O -1.87 2.48 -2.51"}}, "cell 5": {"energy_above_the_free_gas_eV": {"r²SCAN+rVV10": -0.23, "rev-vdW-DF2": -0.19, "PBE0-D3(BJ)": -0.18, "r²SCAN": 0.04}, "r²SCAN+rVV10": {"zero-point_energy_above_the_free_gas's_eV": 0.01, "gas's_wavenumbers_per_cm": [40, 60, 80], "nearest_contacts_Å": "Kr···O 3.21, Kr···O 3.26, Kr···O 3.28, Kr···O 3.30, Kr···O 3.30, Kr···O 3.37", "gas's_Bader_charge": 0.02, "from_its_centre_to_the_untouched_film's_nearest_atom_Å": 3.02, "film's_largest_move_Å": "O 0.35", "film's_strain_energy_eV": 0.02, "film's_bonds_changed": "none", "film's_atoms_within_4_Å_of_that_centre": "O -1.69 -2.12 1.72; O 0.85 -2.51 -1.89; O 2.80 0.98 1.41; O -1.98 1.93 -1.80; O 0.62 2.47 -2.10; O -0.65 -0.55 3.26; O 1.08 2.99 1.34; O -2.41 -2.39 -0.66; O 2.59 0.85 -2.42; Si 2.55 2.47 0.90; O -1.42 -1.69 -2.95; P -0.74 -2.08 2.94; Si -0.81 2.24 -2.86; P 2.18 2.21 -2.12; O 2.64 2.67 -0.70; Si 0.09 -2.11 -3.26; O 0.55 -2.75 2.77; O 3.10 -1.62 1.91"}}}, "run_times": ["r²SCAN+rVV10 relaxation and vibrations of the free gas, in VASP (1 atoms): 47 s on 16 vCPUs (AMD EPYC).", "single points in r²SCAN+rVV10, then rev-vdW-DF2, then r²SCAN, then PBE0-D3(BJ), in VASP, 17 runs (1 to 111 atoms): 177 to 1,593 s each on 16 vCPUs (AMD EPYC, Intel Xeon).", "r²SCAN+rVV10 relaxation of the film alone, in VASP, 12 runs (110 atoms): 235 to 979 s each on 16 vCPUs (AMD EPYC, Intel Xeon).", "the search for sites and paths with the learned potential PET-MAD-S 1.6, 5 runs (111 atoms): 1,299 to 2,402 s each on 16 vCPUs (AMD EPYC, Intel Xeon).", "r²SCAN+rVV10 relaxation of the gas at a site, in VASP, 15 runs (111 atoms): 153 to 470 s each on 16 vCPUs (AMD EPYC, Intel Xeon).", "r²SCAN+rVV10 search for the saddle at a top, in VASP, 13 runs (111 atoms): 291 to 590 s each on 16 vCPUs (AMD EPYC, Intel Xeon).", "r²SCAN+rVV10 relaxations from both sides of the highest top, in VASP, 5 runs (111 atoms): 1,472 to 1,926 s each on 16 vCPUs (AMD EPYC, Intel Xeon).", "single points in r²SCAN+rVV10, in VASP, 10 runs (110 atoms): 204 to 365 s each on 16 vCPUs (AMD EPYC, Intel Xeon).", "r²SCAN+rVV10 vibrations of the gas in the held film, in VASP, 10 runs (111 atoms): 410 to 788 s each on 16 vCPUs (AMD EPYC, Intel Xeon)."]}